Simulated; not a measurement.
{"formula": "Fe6GaGe", "space_group": "P4/mmm", "property": "surface energy and work function", "of": {"face": "(1 1 2)", "termination": "Fe6GaGe, with Fe6GaGe at 2.10 Å beneath it as cut"}, "method": {"name": "r²SCAN on a slab", "program": "dft", "known_error": "In our r²SCAN tests on four faces of Fe and Ni, work functions were 0.25 to 1.0 eV too low, and Fe's mean surface energy matched measurement; other magnets' are untested."}, "notes": ["The slab was started in the crystal's magnetic order, and no other was tried at the face.", "The surface stress is rough: in our test on one face of a metal, it went from 0.8 to 1.9 N/m with the mesh and the thickness.", "The moments are sizes, for each element's outermost atoms, however deep those lie. Each is within a sphere whose radius is about 0.4 of its atom's shortest bond, so a change in that bond at the face changes the value by that alone.", "The cut breaks 26.1 Fe–Fe (2.58 Å), 13.0 Fe–Ga (2.58 Å) and 13.0 Fe–Ge (2.58 Å) bonds per nm², for the two new faces together.", "The slab is bare and stoichiometric. A learned potential (PET-OMat) chose its cut and starting positions, from which r²SCAN relaxed it. A reconstruction may have been missed, and no other thickness was tried.", "The remaining notes are on the crystal's structure and ground state.", "r²SCAN can give a metal moments that are too large, or that the real one lacks, and can choose the wrong order."], "caution": "The crystal's structure or ground state is in some doubt; see the notes after the results.", "values": {"surface_energy_J_per_m2": 1.88, "work_function_eV": 4.68, "tensile_surface_stress_averaged_over_directions_N_per_m": 2.8, "outer_atoms_move_out_from_slab_middle_A": {"Fe": -0.06, "Ga": 0.27, "Ge": 0.26}, "moment_within_spheres_of_topmost_atoms_μB": {"Fe": 2.82}, "their_moment_within_spheres_in_the_crystal_μB": {"Fe": 2.63}}, "structure": {"cell": {"a": 3.649, "c": 7.276}, "sites": [["Fe", "1a", 0, 0, 0], ["Fe", "1b", 0, 0, 0.5], ["Fe", "4i", 0, 0.5, 0.2503], ["Ga", "1c", 0.5, 0.5, 0], ["Ge", "1d", 0.5, 0.5, 0.5]], "relaxed_in": "r²SCAN", "starting_structure": "a guess, made by putting other elements into another crystal's structure, and relaxing or resizing it with learned potentials", "slab": {"atoms": 40, "thickness_A": 10.5, "surface_cell": {"a": 5.16, "b": 8.92, "gamma": 90.0}}}, "ground_state": {"method": "r²SCAN", "program": "dft", "energy_above_hull_meV_per_atom": 0, "magnetic_order": "ferromagnetic"}, "notes_on_the_results": {"notes": ["The remaining notes are on the crystal's structure and ground state.", "Learned potentials relaxed some other structures of this formula and put them higher, and DFT didn't calculate them, so one may still be lower."]}, "run_times": {"this_property": ["The learned potential PET-OMat, first guess at the structure, which DFT may not use (8 atoms): 8 s on 4 vCPUs (AMD EPYC).", "The learned potential PET-OMat, screening and relaxations of candidate slabs, 3 runs (at most 96 atoms): from 16 s (1 face) to 1.9 min (13 faces) on 16 vCPUs (AMD EPYC), summing to 2.5 min.", "r²SCAN relaxation in a fixed cell, 3 runs (spin-polarised, cell with vacuum): from 18 s (16 atoms, 100 k-points, 5 steps) to 84 s (24 atoms, 50 k-points, 5 steps) on 16 vCPUs, summing to 2.5 min.", "r²SCAN single point, 6 runs (spin-polarised): from 7 s (8 atoms, 2,025 k-points) to 2.3 min (24 atoms, 120 k-points, cell with vacuum) on 16 vCPUs, summing to 8.0 min.", "Together these used 3.5 vCPU-hours.", "These runs were for 3 cuts of its faces together."]}}